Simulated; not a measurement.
{"series": "Loss of Me from MMe2(OMe) as a radical, in the gas", "what_changes": "the central atom, M", "about": "These values are gathered from the members' own records, and the series may have further members that aren't given here. A pair of members is compared in the methods that have both. The methods disagree on it if two put it in opposite orders, each by more than any stated margin, and it's otherwise too close to tell if one is within that margin. Signs are counted likewise. A percentage is null where the mean size is within the margin. Agreement between methods doesn't show that they're right.", "quantities": [{"quantity": "the reaction's enthalpy at 298 K, in kJ/mol", "methods_and_checks": ["Single points, in Gaussian bases, on PBE0-D3(BJ) structures, with shared vibrational and spin–orbit terms. CCSD(T) is in a triple-zeta basis, with MP2's correction to quadruple zeta. A member may never have been made. The check that follows covers only the members that are marked as within it. On 36 measured main-group bond enthalpies (nearly all to H, halogens or alkyls, and none of them to Ga or In), ωB97M-V is off by a mean of 10 kJ/mol (3.1%), and passes the marks that were set beforehand."], "members": [{"member": "BMe2(OMe)", "ωB97M-V": 437.0, "PBE0-D3(BJ)": 417.2, "r²SCAN-D4": 397.4, "ωB97M(2)": 433.6, "CCSD(T)": 425.3}, {"member": "AlMe2(OMe)", "ωB97M-V": 356.5, "PBE0-D3(BJ)": 332.0, "r²SCAN-D4": 319.2, "ωB97M(2)": 350.8, "CCSD(T)": 344.7}, {"member": "GaMe2(OMe)", "ωB97M-V": 314.5, "PBE0-D3(BJ)": 303.8, "r²SCAN-D4": 287.7, "ωB97M(2)": 318.0, "CCSD(T)": 317.2}, {"member": "InMe2(OMe)", "ωB97M-V": 265.0, "PBE0-D3(BJ)": 250.3, "r²SCAN-D4": 231.2, "ωB97M(2)": 264.4, "CCSD(T)": 260.1}], "agreement": {"margin": 4.0, "all methods": {"on_each_member's_sign": {"agree": 4, "disagree": 0}, "on_each_pair's_order": {"agree": 6, "disagree": 0}}, "PBE0-D3(BJ) against ωB97M-V": {"on_each_member's_sign": {"agree": 4, "disagree": 0}, "on_each_pair's_order": {"agree": 6, "disagree": 0}, "mean_difference": -17.4, "mean_absolute_difference_as_percent_of_the_mean_size": 5.1, "mean_absolute_difference_in_changes_between_members_as_percent_of_their_mean_size": 8.3}, "r²SCAN-D4 against ωB97M-V": {"on_each_member's_sign": {"agree": 4, "disagree": 0}, "on_each_pair's_order": {"agree": 6, "disagree": 0}, "mean_difference": -34.4, "mean_absolute_difference_as_percent_of_the_mean_size": 10.0, "mean_absolute_difference_in_changes_between_members_as_percent_of_their_mean_size": 7.5}, "ωB97M(2) against ωB97M-V": {"on_each_member's_sign": {"agree": 4, "disagree": 0}, "on_each_pair's_order": {"agree": 6, "disagree": 0}, "mean_difference": -1.55, "mean_absolute_difference_as_percent_of_the_mean_size": 1.0, "mean_absolute_difference_in_changes_between_members_as_percent_of_their_mean_size": 5.4}, "CCSD(T) against ωB97M-V": {"on_each_member's_sign": {"agree": 4, "disagree": 0}, "on_each_pair's_order": {"agree": 6, "disagree": 0}, "mean_difference": -6.42, "mean_absolute_difference_as_percent_of_the_mean_size": 2.3, "mean_absolute_difference_in_changes_between_members_as_percent_of_their_mean_size": 9.0}}}, {"quantity": "the length of the bond that breaks, in Å", "methods_and_checks": ["Relaxed in PBE0-D3(BJ), in the DFT code. On 33 measured gas-phase bond lengths, PBE0-D3(BJ) is off by a mean of 0.009 Å (0.5%), and passes the marks that were set beforehand."], "members": [{"member": "BMe2(OMe)", "PBE0-D3(BJ)": 1.576}, {"member": "AlMe2(OMe)", "PBE0-D3(BJ)": 1.952}, {"member": "GaMe2(OMe)", "PBE0-D3(BJ)": 1.953}, {"member": "InMe2(OMe)", "PBE0-D3(BJ)": 2.144}]}]}